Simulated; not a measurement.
{"formula": "LiBaLaCl6", "space_group": "P-31c", "property": "electric field gradients and quadrupole couplings", "method": {"name": "r²SCAN+rVV10", "program": "dft", "known_error": "In our tests on 74 crystals, 83 quadrupole couplings of various elements lay typically 10% from the measured ones, and within 25% four times in five, though small ones can be far off."}, "notes": ["The gradients are for atoms at rest. Vzz is the tensor's principal value of largest size. A coupling is the size of eQVzz/h, for the isotope's tabulated quadrupole moment Q (Stone, IAEA, INDC(NDS)-0833, 2021).", "The remaining notes are on the crystal's structure and ground state.", "The gap of a halide in r²SCAN+rVV10 is typically 25 to 35% too narrow, by our tests."], "values": {"sites": {"Li": {"Vzz_1e21_V_per_m2": -0.021, "asymmetry": 0.0, "isotope": "7Li", "quadrupole_coupling_size_MHz": 0.02, "highest_NQR_line_MHz": 0.01}, "Ba": {"Vzz_1e21_V_per_m2": -0.59, "asymmetry": 0.0, "isotope": "137Ba", "quadrupole_coupling_size_MHz": 3.37, "highest_NQR_line_MHz": 1.69}, "La": {"Vzz_1e21_V_per_m2": 3.19, "asymmetry": 0.0, "isotope": "139La", "quadrupole_coupling_size_MHz": 15.9, "highest_NQR_line_MHz": 3.41}, "Cl": {"Vzz_1e21_V_per_m2": -2.6, "asymmetry": 0.73, "Vzz_axis": "at 82° to its shortest bond (to Li)", "isotope": "35Cl", "quadrupole_coupling_size_MHz": 5.13, "highest_NQR_line_MHz": 2.78}}}, "structure": {"cell": {"a": 6.907, "c": 13.181}, "sites": [["Li", "2c", "1/3", "2/3", 0.25], ["Ba", "2b", 0, 0, 0], ["La", "2d", "2/3", "1/3", 0.25], ["Cl", "12i", 0.0223, 0.3728, 0.1344]], "relaxed_in": "r²SCAN+rVV10", "starting_structure": "a calculated one from the Alexandria database"}, "ground_state": {"method": "r²SCAN+rVV10", "program": "dft", "energy_above_hull_meV_per_atom": 112, "magnetic_order": "none"}, "notes_on_the_results": {"notes": ["By Löwdin's projections, Cl's p orbital along the axis of Vzz holds 1.88 electrons, and the two across it 1.82 each on average. These counts move charge from anions to cations, so they compare only between sites with like neighbours, and to about 0.03 electron. In our tests an imbalance of under 0.2 electron followed the gradient poorly."]}, "run_times": {"this_property": ["r²SCAN+rVV10 single point with electric field gradients (18 atoms, 75 k-points): 37 s on 4 vCPUs (Intel Xeon).", "r²SCAN+rVV10 single point (18 atoms, 75 k-points): 27 s on 4 vCPUs (Intel Xeon).", "Together these used 4.3 vCPU-minutes."]}}